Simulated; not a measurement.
{"formula": "U2PtAl3", "space_group": "P6_3/mmc", "property": "orbital make-up of the electronic states", "method": {"name": "r²SCAN, with Löwdin's projections of the states", "program": "our DFT code", "known_error": "In our tests on 61 crystals, our DFT code and VASP agreed within 0.05 eV on a centre and 1 point on a share nine times in ten, but another choice of orbitals often changes a share by 10 to 60% of itself, and typically moves a centre by 0.1 eV, or by 0.3 for an early metal's d and 0.7 for a metal's p."}, "notes": ["Our DFT code projects the states on free atoms' orbitals, made orthogonal by Löwdin's method, and our own script averages over energy, so counts and shares are approximate.", "A shell's centre is the mean energy of the middle 80% of its filled states, over all its element's atoms, and its marks are the means around their 10% and 90% points. Its count includes its share of the bonds, so a formally empty shell has one too.", "Energies are from the Fermi level, and states are counted down to −12 eV, or −17 for U 6d and Al 3p. A shell may have gaps between its marks, so its centre is a mean and needn't be a level. Weight in a distant band can pull a mark far out, and the centre too.", "In reality the 5f states of U are much changed by spin–orbit coupling and by correlation, which are left out, so their figures are only a rough guide.", "Densities of states are of both spins, and are converged to about 5%, except beside narrow peaks and in dips. Those at the Fermi level are averaged over about 0.1 eV, so beside a steep edge they take in its tail.", "The rest of the states lies in shells that aren't named, such as most elements' outer s, or in no orbital, as between the atoms. Most metals' empty p shells aren't projected on, so their neighbours' counts and shares take in part of that weight.", "The d shell of U is wide enough to take in part of the neighbours' states, so its weight in the filled states and at the Fermi level can be too high.", "These states are calculated without spin–orbit coupling, which would split Pt 5d.", "The remaining notes are on the crystal's structure and ground state.", "A partly filled 5f shell has several states in r²SCAN, and a calculation can end in one that is up to 0.1 eV per atom above the lowest, with another gap and another ranking of the magnetic orders. In our tests, r²SCAN's volumes for metals with moments on uranium ran from 4% too small to 7% too large.", "DFT can miss strong correlation in the 5f bands of uranium, so the real states at the Fermi level may be quite different.", "r²SCAN can give a metal moments that are too large, or that the real one lacks, and can choose the wrong order."], "caution": "The crystal's structure or ground state is in some doubt; see the notes after the results.", "values": {"filled_shells": {"U 6d": {"electrons_per_atom": 3.0, "centre_eV": -2.57, "lower_mark_eV": -6.2, "upper_mark_eV": -0.6}, "U 5f": {"electrons_per_atom": 2.9, "centre_eV": -0.74, "lower_mark_eV": -2.2, "upper_mark_eV": -0.1}, "Pt 5d": {"electrons_per_atom": 8.9, "centre_eV": -4.0, "lower_mark_eV": -5.5, "upper_mark_eV": -2.2}, "Al 3p": {"electrons_per_atom": 1.9, "centre_eV": -3.15, "lower_mark_eV": -7.0, "upper_mark_eV": -0.8}}, "states_at_the_fermi_level_per_eV_per_atom": 0.9, "mean_states_per_eV_per_atom_in_ranges_from_the_fermi_level": {"−1.5 to 0 eV": 1.03, "−0.3 to 0 eV": 1.05, "0 to 0.3 eV": 0.88, "0 to 1.5 eV": 1.62}, "shares_at_the_fermi_level_percent": {"U 5f": 62, "U 6d": 18, "Al 3p": 11, "Pt 5d": 4, "the rest": 5}, "states_at_the_fermi_level_per_eV_per_atom_of_its_element": {"U 6d": 0.48, "U 5f": 1.68, "Pt 5d": 0.2, "Al 3p": 0.19}}, "structure": {"cell": {"a": 5.611, "c": 8.204}, "sites": [["U", "4f", "1/3", "2/3", 0.0929], ["Pt", "2a", 0, 0, 0], ["Al", "6h", 0.8331, 0.6662, 0.25]], "relaxed_in": "r²SCAN", "starting_structure": "a calculated one from the Open Quantum Materials Database"}, "ground_state": {"method": "r²SCAN", "program": "our DFT code", "energy_above_hull_meV_per_atom": 0, "magnetic_order": "ferromagnetic"}, "notes_on_the_results": {"notes": ["Within 1.5 eV of the Fermi level the density of states, per eV and atom and averaged over about 0.1 eV, is highest (2.41) at +1.25 eV. Within 1.5 eV of the Fermi level it is lowest (0.74) at −1.45 eV.", "The remaining notes are on the crystal's structure and ground state.", "The ground state's moments on uranium are the spins alone, without the orbital moments that spin–orbit coupling brings. The real moments on uranium, and their order, may be quite different, and in many such metals they vanish.", "Spin–orbit coupling takes the ground state's density of states at the Fermi level from 0.90 to 1.13 per eV per atom. So large a change may come from a sharp peak, and is then unreliable."]}, "run_times": {"this_property": ["Our DFT code, r²SCAN single point with density of states (12 atoms, 245 k-points, 1,568-point k-mesh for the density of states, spin-polarised): 48 s on 16 vCPUs (Intel Xeon)."]}}